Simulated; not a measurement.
{"material": "amorphous SiO₂/largely crystalline HfO₂ with an oxide layer of 75% Sm and 25% Ta", "family": "dipole layers between amorphous silica and largely crystalline hafnia", "design": {"dopant": "Sm", "codopant": "Ta", "share": 25}, "added_cations_1e14_per_cm2": {"Sm": 5.44, "Ta": 1.81}, "method": "Learned potentials made this structure. NEP89 quenched the two films, and PET-MAD relaxed them, and then, with every mass set to 25 u, melted the middle of the stack at 5000 K, held it at 3200 K for 4.5 ps, cooled it to 1400 K in 9 ps and then to 100 K, and relaxed it. r²SCAN in our DFT code at 500 eV (PAW, Γ point, dipole correction) then relaxed it for up to 12 steps, towards 0.12 eV/Å. Atoms tagged 0 stayed where the potentials put them, and those tagged 2 moved as one body. The undoped stacks' and crystalline oxides' values were calculated beforehand in our DFT code, with the same PAW files. A threshold shift is the vacuum step of a blank, which is the same stack with a layer of HfO₂, less this stack's. The learned potential is poor for open 4f shells, so it melted Y in place of Sm, and only the DFT relaxation tells the two apart. There Sm is trivalent, with its 4f electrons held in the core, so their levels are left out of the gap.", "check_against_measurements": "This method missed its check: for six elements, differences between mean shifts were 0.32 V off, where 0.25 was allowed and predicting no change gives 0.44. That supports a large change's direction, and not its size. The other quantities are unchecked. No measured shift was compared for Sm.", "limits": "There is no silicon channel, gate metal or fixed charge, and the layer was put at the interface by hand. The potentials have no explicit long-range electrostatics. PET-MAD's energies favour large dipoles more than r²SCAN's do, so it probably exaggerates differences between layers. The slab's free faces can set its gap. The melt's height is fixed by an assumed volume for each oxide, which the added thickness mostly repeats.", "note": "This is one small glass. Its step scatters from glass to glass by 0.6 to 1.2 V, depending on the layer, so only the mean of many is a prediction. A state's shares are as our DFT code divides it among the atoms, and another division would give other shares.", "caution": "Some of these results are doubtful; see the notes after them.", "zero_of_the_shifts": "The blank only adds HfO₂ to HfO₂, which should shift nothing, yet its vacuum step lies 0.26 ± 0.05 V from that of the stack with no layer, for an unknown cause. So the zero of these shifts is unsure by about that much, and those from the blank were mostly more negative than the measured ones.", "threshold_shift_of_all_cells_V": {"mean": -0.351, "standard_error": 0.07, "cells": 128, "mean_from_the_stack_with_no_layer": -0.087}, "r2SCAN": {"vacuum_step_hafnia_less_silica_eV": -0.916, "slab_gap_eV": 3.929, "highest_filled_state_shares": {"O": 0.96, "Si": 0.01, "Hf": 0.0, "Sm": 0.02, "Ta": 0.0}, "lowest_empty_state_shares": {"O": 0.4, "Si": 0.01, "Hf": 0.07, "Sm": 0.04, "Ta": 0.48}, "threshold_shift_V": -0.05, "largest_force_left_eV_per_angstrom": 0.108, "dopants": {"Sm": {"effective_coordination_number": 5.3, "oxygen_bond_angstrom": 2.33, "share_of_its_oxygens_on_Si": 0.59, "share_of_its_oxygens_on_Hf": 0.27}, "Ta": {"effective_coordination_number": 4.68, "oxygen_bond_angstrom": 1.911, "share_of_its_oxygens_on_Si": 0.2, "share_of_its_oxygens_on_Hf": 0.5}}, "Si_O_Si_bridges": 41, "oxygens_on_one_Si": 14, "O_O_bonds": 0}, "HSE06_on_that_structure": {"vacuum_step_hafnia_less_silica_eV": -1.013, "slab_gap_eV": 5.06}, "structure_from_the_learned_potentials": {"cell_angstrom": [10.5, 10.5, 30.0], "elements": "O Si Si Si O O O Si O O O O O O O Si O O Si Si O O Si O O Si O O Si O Si O Si O Si O O O Si O O O O O Si Si O O O Si O O O O Si O O Si O O O O O Si O Si O Si Si Si O O O O Hf O O O Hf Hf O Hf O Hf Hf O O Hf O O O O Hf O O O O Hf Hf O O O Hf O O Hf O O O O Hf O Hf Hf O O Hf Hf Hf O O O O O O O O O Hf O O Hf Hf Hf Hf O O O O Hf O O O O O Sm Sm O Ta O Sm Ta O O O O O O O O O O Sm O Sm Sm", "tags": "0001010110010101001110110111000101111000000100001001010101111010110001011212121111122222121211121222222211212221121212112122121111212212112221111111111111111111111111", "positions_angstrom": [[7.743, 0.365, 5.816], [9.655, 6.299, 8.435], [7.18, 1.645, 6.691], [7.328, 9.155, 11.376], [1.966, 5.513, 6.018], [2.446, 3.273, 9.979], [10.245, 7.582, 7.65], [2.112, 9.436, 10.568], [0.662, 9.656, 14.577], [6.762, 8.245, 5.621], [7.498, 1.3, 8.269], [8.485, 9.826, 14.738], [8.402, 5.485, 7.784], [7.018, 0.495, 17.205], [0.429, 5.288, 8.356], [7.068, 9.163, 14.296], [3.124, 0.401, 7.042], [3.268, 7.054, 7.78], [5.227, 2.76, 14.204], [5.736, 0.561, 16.241], [6.499, 8.028, 10.576], [9.973, 4.476, 6.064], [5.785, 6.664, 11.1], [4.971, 7.057, 12.462], [5.882, 6.712, 7.609], [9.994, 7.635, 11.279], [8.838, 8.699, 11.622], [7.318, 10.403, 10.365], [1.796, 0.036, 7.912], [5.55, 1.588, 6.492], [4.544, 6.226, 8.367], [0.804, 8.566, 11.005], [3.195, 3.532, 8.459], [9.495, 6.733, 9.991], [0.038, 2.192, 12.78], [5.886, 9.857, 15.16], [1.485, 2.234, 13.559], [1.057, 1.199, 8.807], [6.973, 10.341, 8.818], [4.412, 6.795, 5.482], [4.245, 4.676, 7.984], [9.366, 8.758, 5.63], [4.045, 2.17, 8.567], [6.839, 5.522, 11.363], [7.913, 9.271, 6.21], [8.308, 4.665, 6.387], [7.144, 5.593, 5.583], [2.264, 9.379, 8.958], [4.333, 1.544, 13.637], [2.872, 6.86, 6.202], [5.365, 10.351, 8.46], [4.668, 6.302, 9.959], [7.734, 9.245, 7.859], [2.107, 0.536, 11.01], [6.051, 6.814, 5.997], [0.346, 2.46, 11.178], [7.751, 3.126, 6.361], [9.865, 0.098, 14.459], [9.856, 1.452, 15.445], [2.434, 6.54, 12.551], [3.389, 8.753, 11.258], [1.903, 3.441, 7.447], [10.096, 6.673, 12.582], [0.908, 4.65, 6.924], [3.095, 8.626, 13.863], [3.509, 7.751, 12.542], [0.64, 10.018, 6.941], [0.274, 8.526, 6.45], [4.538, 0.976, 7.61], [1.521, 1.879, 10.222], [1.712, 7.989, 5.812], [6.687, 9.578, 12.775], [9.38, 3.085, 17.367], [2.18, 5.785, 22.697], [10.238, 2.246, 20.416], [10.153, 2.29, 22.49], [2.057, 7.257, 16.604], [2.181, 9.285, 22.7], [4.817, 2.295, 20.328], [4.613, 5.781, 20.382], [3.587, 2.416, 18.638], [10.139, 5.646, 20.362], [5.97, 7.518, 20.884], [3.646, 9.284, 24.097], [6.311, 0.541, 22.995], [7.426, 2.292, 22.698], [4.898, 5.79, 22.513], [6.311, 7.539, 22.996], [8.286, 5.237, 14.874], [4.941, 0.538, 24.47], [1.767, 3.742, 16.932], [7.757, 4.041, 24.514], [10.276, 9.437, 20.28], [8.451, 6.098, 19.487], [0.994, 2.084, 18.759], [7.423, 9.291, 22.7], [0.99, 9.332, 18.716], [3.646, 2.284, 24.097], [8.903, 2.289, 24.078], [10.195, 7.54, 24.445], [7.755, 0.542, 24.513], [10.152, 5.788, 22.49], [3.645, 5.784, 24.095], [4.898, 9.29, 22.514], [6.101, 4.111, 20.828], [7.114, 7.569, 19.091], [2.498, 7.534, 24.513], [7.154, 4.539, 17.013], [2.498, 4.034, 24.513], [4.942, 7.536, 24.47], [1.066, 0.534, 22.978], [3.582, 4.013, 20.611], [2.077, 7.531, 18.561], [1.066, 4.034, 22.975], [6.103, 0.547, 20.877], [2.498, 0.534, 24.518], [7.296, 4.233, 19.035], [8.903, 5.788, 24.078], [2.249, 3.986, 19.069], [0.484, 7.544, 20.751], [10.197, 4.036, 24.446], [5.96, 5.83, 18.908], [10.194, 0.539, 24.446], [4.942, 4.038, 24.471], [3.376, 7.426, 20.391], [4.899, 2.291, 22.514], [9.079, 0.828, 19.73], [6.454, 2.336, 19.045], [2.795, 0.447, 18.256], [6.621, 3.37, 13.645], [2.181, 2.283, 22.699], [4.518, 9.164, 20.362], [1.066, 7.535, 22.975], [8.902, 9.289, 24.078], [7.229, 0.352, 19.169], [7.425, 5.79, 22.698], [8.432, 8.983, 19.654], [0.946, 3.978, 20.798], [7.756, 7.539, 24.512], [6.311, 4.04, 22.996], [10.151, 9.289, 22.49], [3.634, 0.504, 20.224], [0.835, 0.55, 20.944], [8.959, 3.781, 20.167], [3.464, 9.066, 18.515], [1.186, 7.376, 14.336], [8.358, 5.088, 12.76], [9.827, 0.745, 12.96], [6.984, 6.253, 15.909], [4.114, 3.96, 14.469], [8.044, 3.095, 15.467], [0.509, 2.364, 16.865], [7.204, 7.568, 14.424], [0.901, 5.703, 18.864], [5.911, 2.095, 15.622], [3.383, 5.576, 18.5], [4.174, 0.439, 16.676], [1.654, 5.291, 14.68], [1.685, 0.841, 16.553], [5.944, 9.26, 18.948], [5.174, 6.246, 15.806], [7.549, 7.502, 17.154], [3.249, 5.362, 16.193], [9.553, 3.359, 13.288], [2.799, 0.308, 14.56], [2.466, 4.29, 13.093]]}, "structure_after_r2SCAN": {"cell_angstrom": [10.5, 10.5, 30.0], "elements": "O Si Si Si O O O Si O O O O O O O Si O O Si Si O O Si O O Si O O Si O Si O Si O Si O O O Si O O O O O Si Si O O O Si O O O O Si O O Si O O O O O Si O Si O Si Si Si O O O O Hf O O O Hf Hf O Hf O Hf Hf O O Hf O O O O Hf O O O O Hf Hf O O O Hf O O Hf O O O O Hf O Hf Hf O O Hf Hf Hf O O O O O O O O O Hf O O Hf Hf Hf Hf O O O O Hf O O O O O Sm Sm O Ta O Sm Ta O O O O O O O O O O Sm O Sm Sm", "tags": "0001010110010101001110110111000101111000000100001001010101111010110001011212121111122222121211121222222211212221121212112122121111212212112221111111111111111111111111", "positions_angstrom": [[7.743, 0.365, 5.816], [9.655, 6.299, 8.435], [7.18, 1.645, 6.691], [7.349, 9.098, 11.373], [1.966, 5.513, 6.018], [2.452, 3.256, 9.982], [10.245, 7.582, 7.65], [2.137, 9.41, 10.569], [0.668, 9.551, 14.592], [6.762, 8.245, 5.621], [7.498, 1.3, 8.269], [8.477, 9.784, 14.749], [8.402, 5.485, 7.784], [7.052, 0.297, 17.263], [0.429, 5.288, 8.356], [7.103, 9.038, 14.303], [3.124, 0.401, 7.042], [3.268, 7.054, 7.78], [5.321, 2.606, 14.186], [5.793, 0.371, 16.276], [6.56, 7.939, 10.584], [9.973, 4.476, 6.064], [5.781, 6.605, 11.088], [4.988, 7.008, 12.456], [5.882, 6.712, 7.609], [10.02, 7.616, 11.274], [8.875, 8.693, 11.605], [7.296, 10.354, 10.368], [1.796, 0.036, 7.912], [5.55, 1.588, 6.492], [4.544, 6.226, 8.367], [0.828, 8.542, 10.993], [3.195, 3.532, 8.459], [9.495, 6.72, 9.989], [0.087, 2.099, 12.8], [5.894, 9.672, 15.184], [1.545, 2.085, 13.538], [1.057, 1.199, 8.807], [6.973, 10.341, 8.818], [4.412, 6.795, 5.482], [4.245, 4.676, 7.984], [9.366, 8.758, 5.63], [4.045, 2.17, 8.567], [6.745, 5.381, 11.303], [7.913, 9.271, 6.21], [8.308, 4.665, 6.387], [7.144, 5.593, 5.583], [2.264, 9.379, 8.958], [4.385, 1.488, 13.515], [2.872, 6.86, 6.202], [5.365, 10.351, 8.46], [4.638, 6.319, 9.952], [7.734, 9.245, 7.859], [2.146, 0.514, 10.994], [6.051, 6.814, 5.997], [0.37, 2.407, 11.196], [7.751, 3.126, 6.361], [9.888, 0.0, 14.472], [9.942, 1.322, 15.49], [2.459, 6.43, 12.49], [3.397, 8.716, 11.277], [1.903, 3.441, 7.447], [10.116, 6.638, 12.558], [0.908, 4.65, 6.924], [3.103, 8.49, 13.868], [3.505, 7.658, 12.525], [0.64, 10.018, 6.941], [0.274, 8.526, 6.45], [4.538, 0.976, 7.61], [1.54, 1.853, 10.224], [1.712, 7.989, 5.812], [6.71, 9.47, 12.789], [9.39, 2.848, 17.551], [2.141, 5.547, 22.78], [10.219, 2.008, 20.488], [10.114, 2.052, 22.573], [2.064, 7.056, 16.714], [2.142, 9.047, 22.782], [4.838, 2.094, 20.405], [4.61, 5.566, 20.459], [3.639, 2.245, 18.702], [10.132, 5.412, 20.447], [5.955, 7.295, 20.958], [3.607, 9.046, 24.18], [6.272, 0.303, 23.078], [7.387, 2.054, 22.781], [4.859, 5.552, 22.596], [6.272, 7.301, 23.078], [8.378, 5.135, 14.922], [4.902, 0.3, 24.553], [1.74, 3.541, 17.019], [7.718, 3.803, 24.597], [10.249, 9.202, 20.363], [8.463, 5.877, 19.545], [1.054, 1.86, 18.888], [7.384, 9.053, 22.783], [0.906, 9.031, 18.782], [3.607, 2.046, 24.18], [8.864, 2.051, 24.161], [10.156, 7.302, 24.528], [7.716, 0.304, 24.596], [10.112, 5.55, 22.573], [3.606, 5.546, 24.178], [4.859, 9.052, 22.597], [6.096, 3.896, 20.897], [7.118, 7.35, 19.173], [2.459, 7.296, 24.596], [7.213, 4.417, 17.066], [2.459, 3.796, 24.596], [4.902, 7.298, 24.553], [1.027, 0.296, 23.061], [3.571, 3.788, 20.72], [2.054, 7.327, 18.666], [1.027, 3.796, 23.058], [6.106, 0.321, 20.948], [2.459, 0.296, 24.601], [7.323, 4.022, 19.101], [8.864, 5.55, 24.16], [2.256, 3.775, 19.185], [0.47, 7.307, 20.851], [10.158, 3.798, 24.529], [5.97, 5.611, 18.983], [10.155, 0.301, 24.528], [4.902, 3.8, 24.554], [3.373, 7.225, 20.479], [4.86, 2.053, 22.597], [9.113, 0.597, 19.7], [6.474, 2.121, 19.121], [2.862, 0.287, 18.32], [6.695, 3.246, 13.624], [2.142, 2.045, 22.782], [4.519, 8.954, 20.43], [1.026, 7.297, 23.058], [8.863, 9.051, 24.161], [7.233, 0.126, 19.238], [7.386, 5.552, 22.781], [8.373, 8.773, 19.832], [0.928, 3.735, 20.881], [7.717, 7.301, 24.595], [6.272, 3.802, 23.079], [10.112, 9.051, 22.573], [3.648, 0.312, 20.297], [0.797, 0.311, 21.029], [8.94, 3.56, 20.282], [3.434, 8.883, 18.606], [1.17, 7.207, 14.388], [8.358, 4.994, 12.728], [9.858, 0.659, 12.977], [7.089, 6.143, 15.975], [4.263, 3.812, 14.555], [8.131, 2.937, 15.498], [0.521, 2.149, 17.007], [7.314, 7.452, 14.448], [0.908, 5.475, 18.963], [5.979, 1.866, 15.573], [3.397, 5.366, 18.637], [4.247, 0.295, 16.759], [1.786, 5.096, 14.68], [1.708, 0.637, 16.664], [5.935, 9.035, 18.996], [5.288, 6.195, 15.856], [7.656, 7.358, 17.248], [3.363, 5.175, 16.285], [9.624, 3.256, 13.348], [2.842, 0.191, 14.564], [2.655, 4.119, 13.026]]}, "notes_on_the_results": {"known_limit": "Where our DFT code holds a lanthanide's 4f shell in the core, it uses pslibrary's PAW files with an added f projector. That projector was set by agreement with VASP, so a repeat in VASP isn't wholly independent. "}, "run_times": ["melt and quench of 2 cells with the learned potential PET-MAD, 64 runs (166 atoms): 3,091 to 5,809 s each on 4 vCPUs (AMD EPYC, Intel Xeon).", "r²SCAN relaxation in our DFT code, 128 runs (166 atoms): 147 to 1,119 s each on 16 vCPUs (AMD EPYC, Intel Xeon).", "HSE06 single point in our DFT code, 4 runs (166 atoms): 480 to 665 s each on 16 vCPUs (AMD EPYC)."]}